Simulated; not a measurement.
{"formula": "CrPd6Al", "space_group": "Cmmm", "property": "plasma frequency and Fermi velocity", "method": {"name": "r²SCAN", "program": "The DFT code and BoltzTraP2 26.3.1", "known_error": "In our tests on 28 metals, its plasma frequencies missed the measured ones by 13% in the median and were mostly too high, most of all in the magnets Fe and FeSn, at 1.7 and 2.6 times the measured."}, "notes": ["BoltzTraP2 interpolated the bands from 2704 irreducible k-points. The sums over the Fermi surface are at 300 K, without spin–orbit coupling. The plasma frequency is Drude's, unscreened. All electrons are taken to have one mean free path λ, which isn't calculated. Correlations that make electrons heavier are left out.", "These are the figures of the magnetic order that is given, and can change much with that order.", "The remaining notes are on the crystal's structure and ground state.", "r²SCAN puts the magnetic metals Cr, Fe and Co too low in energy beside many of their compounds, so one that has been made can seem unstable, most of all where that element is among its competing phases.", "r²SCAN can give a metal moments that are too large, or that the real one lacks, and can choose the wrong order."], "structure": {"cell": {"a": 7.443, "b": 7.92, "c": 3.978}, "sites": [["Cr", "2a", 0, 0, 0], ["Pd", "4e", 0.25, 0.25, 0], ["Pd", "4h", 0.2876, 0, 0.5], ["Pd", "4j", 0, 0.2182, 0.5], ["Al", "2b", 0.5, 0, 0]], "relaxed_in": "r²SCAN", "starting_structure": "a calculated one from the Alexandria database"}, "values": {"plasma_frequency_eV": 3.24, "rms_fermi_velocity_1e5_m_per_s": 2.98, "resistivity_times_mean_free_path_1e-16_ohm_m2": 16.0, "lowest_plasma_frequency_eV": 2.62, "highest_plasma_frequency_eV": 3.95, "resistivity_times_mean_free_path_along_best_axis_1e-16_ohm_m2": 11.2, "resistivity_times_mean_free_path_along_worst_axis_1e-16_ohm_m2": 23.4}, "ground_state": {"method": "r²SCAN", "program": "dft", "energy_above_hull_meV_per_atom": 28, "magnetic_order": "antiferromagnetic"}, "notes_on_the_results": {"notes": ["The plasma frequency is 3.95 eV along a, 3.01 along c and 2.62 along b, with a root mean square of 3.24. On their own k-mesh, these sums have 0.66 states per eV and atom at the Fermi level.", "The resistivity times λ is 11.2 × 10⁻¹⁶ Ω m² along a, 18.1 along c and 23.4 along b, with a harmonic mean of 16.0."]}, "run_times": {"this_property": ["r²SCAN single point with band energies, 25 runs (16 atoms, 400 k-points, spin-polarised): from 32 s (bands at 69 k-points) to 94 s (bands at 301 k-points) on 16 vCPUs (AMD EPYC), summing to 27 min.", "BoltzTraP2, band interpolation and Boltzmann transport, 5 runs (16 atoms, 28 bands): from 8 s (69 irreducible k-points) to 61 s (2,704 irreducible k-points) on 4 vCPUs (AMD EPYC), summing to 99 s.", "Together these used 7.2 vCPU-hours."]}}